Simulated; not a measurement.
{"formula": "Ba3BiSb", "space_group": "P2_1/c", "property": "refractive index and optical absorption", "method": {"name": "r²SCAN+rVV10 by independent particles, moved to HSE06's gap, without excitons, local fields, phonons or spin–orbit coupling", "program": "dft", "known_error": "In our tests on 54 crystals with direct gaps over 1.2 eV, it missed the refractive index measured below the gap by 3% on average, while Abbe numbers were about a quarter too high, and absorption near the edge was often only half the measured."}, "notes": ["If p, d or f levels of Bi and Sb form a band edge, spin–orbit coupling mixes them, which can brighten a weak or forbidden transition, though not one that parity forbids, and can shrink the spread between polarisations.", "The remaining notes are on the crystal's structure and ground state.", "Without spin–orbit coupling, a narrow gap in r²SCAN+rVV10 of a compound of Sb, Te, Hg or Tl can be too wide as well as too narrow.", "With spin–orbit coupling a gap in r²SCAN+rVV10 is usually too narrow, so it needn't be nearer the real one than the gap without."], "caution": "Some of these results are doubtful; see the notes after them.", "values": {"refractive_index_at_long_wavelengths": 3.12, "electronic_permittivity": 9.75, "refractive_index_at_589_nm": 3.32, "refractive_index_at_589_nm_by_polarisation": {"at 43° from c": 3.16, "along b": 3.29, "at 32° from a": 3.51}, "birefringence_at_long_wavelengths": 0.085, "birefringence_at_589_nm": 0.343, "abbe_number": null, "onset_of_direct_absorption_at_1_per_μm_eV": 1.14, "onset_above_band_gap_eV": 0.31, "onset_of_direct_absorption_at_10_per_μm_eV": 1.64, "direct_absorption_at_589_nm_per_μm": 30, "efficiency_of_an_ideal_solar_cell_0.5_μm_thick_by_direct_absorption_percent": 22.4}, "structure": {"cell": {"a": 10.126, "b": 9.435, "c": 9.603, "beta": 100.3}, "sites": [["Ba", "4e", 0.0599, 0.011, 0.2216], ["Ba", "4e", 0.2756, 0.111, 0.5883], ["Ba", "4e", 0.3785, 0.7049, 0.4787], ["Bi", "4e", 0.4115, 0.0659, 0.2639], ["Sb", "4e", 0.065, 0.7135, 0.0196]], "relaxed_in": "r²SCAN+rVV10", "starting_structure": "a calculated one from the Alexandria database"}, "ground_state": {"method": "r²SCAN+rVV10", "program": "dft", "energy_above_hull_meV_per_atom": 36, "magnetic_order": "none"}, "notes_on_the_results": {"notes": ["Every transition is moved up by 0.17 eV, which makes the least direct gap 0.87 eV, as in HSE06. The band gap in HSE06 is 0.83 eV, and without phonons nothing is absorbed between the two.", "The transition across r²SCAN+rVV10's least direct gap, at Γ, is weak: its Kane energy 2|p|²/m is 0.31 eV, as a mean over polarisations. The first transition at that point whose mean Kane energy is 1 eV or more lies 0.53 eV higher.", "Some polarisation reaches 1 per μm at 1.09 eV, and at 1.18 eV all of them do, a spread of 0.09 eV. The first polarisation lies at 4° from c and the last nearly perpendicular to the bc plane, 82° apart.", "Up to 8 eV, the mean ε₂, smoothed by 0.1 eV, has a peak of 10 at 2.0 eV.", "Light of 589 nm lies above the direct gap, so the index there is the real part of a complex one, which we haven't tested and which can change fast with the wavelength. The mean index doesn't rise from 656 nm to 486, where it is 3.70 and 3.04, so it has no Abbe number.", "Sunlight (AM1.5G) offers 52.9 mA/cm² above the band gap of 0.83 eV, of which a film 500 nm thick on a mirror, with no reflection at its front, absorbs 45.0. With only the radiative loss of a perfect absorber with that gap, a film's efficiency would be 22.4%.", "Spin–orbit coupling, which is left out, narrows the least direct gap by 0.13 eV, and may move the onsets by as much.", "The onsets share the error of HSE06's gap. In our tests on 27 semiconductors to which it gave under 1 eV, HSE06 missed the measured gap by 0.2 eV on average."]}, "run_times": {"this_property": ["HSE06 single point with band energies (20 atoms, 12 k-points, bands at 9 k-points): 41 s on 32 vCPUs (AMD EPYC).", "r²SCAN+rVV10 single point with independent-particle optics (20 atoms, 36 k-points, 328 bands, k·p interpolation between the k-points): 1.7 min on 16 vCPUs (Intel Xeon).", "r²SCAN+rVV10 single point with independent-particle optics (20 atoms, 36 k-points, 1 k-point for the optics, 97 empty bands): 50 s on 16 vCPUs (AMD EPYC).", "Together these used 62 vCPU-minutes."]}}